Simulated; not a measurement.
{"formula": "B4C", "space_group": "Cm", "property": "a dopant's or impurity's charge states, levels and formation energy", "of": {"defect": "H on C's site", "site": ["C", "2a", 0.5729, 0, 0.9234]}, "series": ["Guests on C's site in B4C (Cm)", "H on C's site in different crystals"], "results": {"r²SCAN": {"method": {"name": "r²SCAN supercell at one k-point, searched from several starting structures in PBEsol, corrected for its size, and set against HSE06's band edges, with the energies of the states that are stable or nearly so from a larger supercell of 315 atoms", "program": "VASP 6.6.1 for the supercells and the alignment of the band edges, and our DFT code for the host's permittivities, gap in HSE06 and competing phases, with our own scripts for the search, the relaxations and the size correction", "known_error": "As it's run here, 16 levels of single donors were 0.12 eV from measured ones on average, or 39% of their mean depth. It gave no value for 4 more, which may be the harder ones. The tests of the method as it's run here weren't blind: the calculation, and our rules for which values count, were refined after results on those cases had been seen, though nothing was fitted to them. With earlier builds and no larger supercell, a blind test missed our pass mark on 20 donors, whose depths were 0.15 eV from measured ones on average (75% of the mean depth). Formation energies were checked only for 8 interstitial 3d metals in Si, and were 0.43 eV (16%) from measured ones on average, and mostly too low.", "formation_energies": "They are VASP's, all lowered by 0.04 eV, which is our DFT code's difference from it on single points at a charge of −1, each with its own elements. That is because VASP's PAW files here are lighter."}, "values": {"host_band_gap_in_HSE06_eV": 3.8, "stable_charges": [1, 0, -1], "transition_levels": [{"charges": "+1/0", "above_valence_band_eV": 0.43, "below_conduction_band_eV": 3.36}, {"charges": "0/-1", "above_valence_band_eV": 1.1, "below_conduction_band_eV": 2.69}], "formation_energy_with_fermi_level_at_valence_band_top_eV": {"+1": 2.37, "0": 2.81, "-1": 3.91}, "formation_energy_with_fermi_level_in_mid_gap_eV": 2.01, "growth_for_these_energies": {"favours_the_defect": "most", "chemical_potentials_from_elements_at_0_K_eV": {"H": -0.71, "C": -0.55}, "in_equilibrium_with": ["H₂ gas at 1000 K and 1 bar", "solid B₁₃C₂ from the Materials Project"]}, "unpaired_electrons": {"+1": 0, "0": 1, "-1": 0}}, "bader_charges": {"method": "Bader's partition of r²SCAN's density in our DFT code, on VASP's structures and spins, in units of e. They are usually much smaller than formal charges.", "by_the_cell's_charge": {"+1": {"guest": -0.72, "atom_that_it_replaces": -2.62, "nearest_neighbours": [{"element": "B", "count": 2, "mean_charge": 0.68, "in_the_perfect_crystal": 1.43}]}, "0": {"guest": -0.77, "atom_that_it_replaces": -2.62, "nearest_neighbours": [{"element": "B", "count": 2, "mean_charge": 0.68, "in_the_perfect_crystal": 1.43}]}, "−1": {"guest": -0.62, "atom_that_it_replaces": -2.62, "nearest_neighbours": [{"element": "B", "count": 2, "mean_charge": 0.49, "in_the_perfect_crystal": 1.31}]}}}, "second_code": {"method": "Our DFT code repeated the stable states in r²SCAN as single points on VASP's structures and spins, with its own PAW files and its own energies of the elements. It then searched each for a lower electronic state, with the spin free and the atoms held. The structures, the band edges, any change in a larger supercell and any hydrogen-like estimate are taken from the first calculation, so those aren't checked.", "levels_above_valence_band": {"(+1/0)": {"VASP_eV": 0.43, "dft_eV": 0.44, "difference_as_percent_of_the_gap": 0.1}, "(0/−1)": {"VASP_eV": 1.1, "dft_eV": 1.09, "difference_as_percent_of_the_gap": -0.3}}, "formation_energy_from_the_elements_in_mid_gap": {"VASP_eV": 1.89, "dft_eV": 1.85, "difference_as_percent": -2.0}, "search_by_charge": {"+1": "It found no state more than 0.05 eV lower.", "0": "It found no state more than 0.05 eV lower.", "−1": "It found no state more than 0.05 eV lower."}}, "g0w0": {"method": "Our DFT code ran G₀W₀ from r²SCAN, without spin–orbit coupling, on the host's own cell, with a k-mesh of 4×4×4, and on the defect's closed shells, with the supercell's 120 sites and one k-point. A closed shell's quasiparticle gives the level with the atoms held, and our own code corrects that for the cell's size, taking its charge as a point. VASP's energy of the relaxation that follows is added where an electron leaves, and subtracted where one arrives. A level that takes several electrons at once is the mean of its steps. These levels weren't converged in the cell's size or checked against measurements, and a d or f level can depend strongly on the functional from which G₀W₀ starts.", "host's_gap_eV": 4.06, "levels": {"(+1/0)": {"r²SCAN's_level_as_percent_of_HSE06's_gap": 11, "G₀W₀'s_level_above_its_valence_band_eV": 0.48, "as_percent_of_its_gap": 12, "steps": [{"from_charge": 1, "to_charge": 0, "G₀W₀'s_level_with_the_atoms_held_eV": 0.86, "r²SCAN's_relaxation_energy_eV": 0.37, "change_in_a_larger_supercell_eV": -0.01}]}, "(0/−1)": {"r²SCAN's_level_as_percent_of_HSE06's_gap": 29, "G₀W₀'s_level_above_its_valence_band_eV": 1.0, "as_percent_of_its_gap": 25, "steps": [{"from_charge": -1, "to_charge": 0, "G₀W₀'s_level_with_the_atoms_held_eV": 0.61, "r²SCAN's_relaxation_energy_eV": 0.42, "change_in_a_larger_supercell_eV": -0.03}]}}}}, "HSE06": {"method": {"name": "HSE06 supercell at one k-point, with the atoms relaxed from where r²SCAN left them after a search in PBEsol, and corrected for its size, with r²SCAN's changes of energy in a larger supercell of 315 atoms", "program": "Our DFT code, after the semilocal runs in VASP 6.6.1, with our own scripts for the search, the relaxations and the size correction", "known_error": "As it's run here, 19 levels of single donors were 0.10 eV from measured ones on average, or 32% of their mean depth. It gave no value for 1 more, which may be the harder ones. The tests of the method as it's run here weren't blind: the calculation, and our rules for which values count, were refined after results on those cases had been seen, though nothing was fitted to them. With an earlier build of VASP, no larger supercell and the atoms held, a blind test missed our pass mark on 20 donors, whose depths were 0.13 eV from measured ones on average (59% of the mean depth)."}, "values": {"host_band_gap_eV": 3.81, "stable_charges": [1, 0, -1], "transition_levels": [{"charges": "+1/0", "above_valence_band_eV": 0.36, "below_conduction_band_eV": 3.45}, {"charges": "0/-1", "above_valence_band_eV": 0.93, "below_conduction_band_eV": 2.88}]}}, "DD-RSH-CAM": {"method": {"name": "DD-RSH-CAM supercell at one k-point, with the atoms relaxed from where r²SCAN left them after a search in PBEsol, and corrected for its size, with r²SCAN's changes of energy in a larger supercell of 315 atoms", "program": "Our DFT code, after the semilocal runs in VASP 6.6.1, with our own scripts for the search, the relaxations and the size correction", "known_error": "As it's run here, 20 levels of single donors were 0.15 eV from measured ones on average, or 50% of their mean depth, and mostly too deep. The tests of the method as it's run here weren't blind: the calculation, and our rules for which values count, were refined after results on those cases had been seen, though nothing was fitted to them. With an earlier build of VASP, no larger supercell and the atoms held, a blind test missed our pass mark on 17 donors, whose depths were 0.19 eV from measured ones on average (79% of the mean depth)."}, "values": {"host_band_gap_eV": 4.02, "stable_charges": [1, 0, -1], "transition_levels": [{"charges": "+1/0", "above_valence_band_eV": 0.49, "below_conduction_band_eV": 3.53}, {"charges": "0/-1", "above_valence_band_eV": 1.04, "below_conduction_band_eV": 2.98}]}}}, "formation_energy_from_the_elements_in_mid_gap": {"about": "The guest comes from its element at 0 K, and any atom that it replaces returns to its own, so no compound limits their chemical potentials. The Fermi level is in the middle of HSE06's gap, and each method has its own lowest charge there. The elements have r²SCAN's structures and magnetic orders in each method, but for weak moments and moves worth under 0.05 eV, and any change that r²SCAN found in a larger supercell is added in each. Unless it's noted otherwise, the r²SCAN and rev-vdW-DF2 values are VASP's, shifted by our DFT code's difference from it on single points in r²SCAN. The HSE06 value comes from the same code and supercells as its levels, with no dispersion forces. The rev-vdW-DF2 value comes from single points in VASP on r²SCAN's structures and spins, at each charge within 0.5 eV of the lowest in r²SCAN. HSE06's and rev-vdW-DF2's formation energies haven't been checked against measurements.", "r²SCAN": {"program": "VASP, shifted towards our DFT code", "charge": -1, "energy_eV": 1.85}, "HSE06": {"program": "our DFT code", "charge": -1, "energy_eV": 1.84, "by_charge_with_fermi_level_at_valence_band_top_eV": {"+1": 2.45, "0": 2.81, "−1": 3.74}}, "rev-vdW-DF2": {"program": "VASP, shifted towards our DFT code", "charge": -1, "energy_eV": 1.63}, "agreement": {"on_the_sign": "they agree", "spread_eV": 0.22, "spread_as_percent_of_the_mean_size": 12}}, "explaining_quantities": {"about": "These are for the first supercell, and the charges that came out stable, except those whose energy is only an estimate. Each functional relaxes from the last one's structure, and stops once it's predicted to gain under 8 meV more (16 in r²SCAN, after its first step), so distances may be a few hundredths of an Å off its own minimum, or still the last one's. One k-point can split bonds that should be equal, by as much as 6% for a soft centre in a narrow gap, and so a splitting of that size doesn't show a real distortion. A guest's move off its site may be false too. Orbitals are Kohn–Sham ones at the supercell's one k-point, which misses the band edges, and count from that functional's own valence-band top with no correction for the cell's charge, so they aren't transition levels. The nearest atoms needn't all be bonded.", "host_band_edges_on_r²SCAN's_structure_with_the_mean_potentials_aligned": {"r²SCAN": {"valence_band_top_eV": 0.0, "conduction_band_bottom_eV": 3.24}, "HSE06": {"valence_band_top_eV": -0.43, "conduction_band_bottom_eV": 3.37}}, "host_static_permittivity_in_r²SCAN_principal_values": [7.3, 8.0, 8.2], "r²SCAN": {"moments_and_shares": "within VASP's atomic spheres", "nearest_atoms_of_the_replaced_atom_Å": {"B": [1.43, 1.6, 1.61, 1.61]}, "by_charge": {"+1": {"nearest_atoms_Å": {"B": [1.27, 1.37, 1.83, 2.26]}, "guest_off_its_site_Å": 0.91, "largest_move_of_a_host_atom_Å": 0.59, "the_cell's_moment_μB": 0, "highest_filled_orbital": {"eV": -0.43, "percent_on_the_guest": 0}, "lowest_empty_orbital": {"eV": 0.64, "percent_on_the_guest": 1}}, "0": {"nearest_atoms_Å": {"B": [1.3, 1.32, 1.63, 2.19]}, "guest_off_its_site_Å": 0.93, "largest_move_of_a_host_atom_Å": 0.68, "the_cell's_moment_μB": 1, "moment_on_the_guest_μB": 0.0, "highest_filled_orbital": {"eV": -0.06, "percent_on_the_guest": 1}, "lowest_empty_orbital": {"eV": 0.95, "percent_on_the_guest": 2}}, "-1": {"nearest_atoms_Å": {"B": [1.25, 1.33, 1.57, 2.15]}, "guest_off_its_site_Å": 0.95, "largest_move_of_a_host_atom_Å": 0.8, "the_cell's_moment_μB": 0, "highest_filled_orbital": {"eV": 0.2, "percent_on_the_guest": 2}, "lowest_empty_orbital": {"eV": 3.46, "percent_on_the_guest": 0}}}}, "HSE06": {"moments_and_shares": "Hirshfeld's and Voronoi's, in our DFT code", "nearest_atoms_of_the_replaced_atom_Å": {"B": [1.43, 1.6, 1.61, 1.61]}, "by_charge": {"+1": {"nearest_atoms_Å": {"B": [1.26, 1.39, 1.9], "C": [2.27]}, "guest_off_its_site_Å": 0.89, "largest_move_of_a_host_atom_Å": 0.58, "the_cell's_moment_μB": 0, "highest_filled_orbital": {"eV": -0.5, "percent_on_the_guest": 0}, "lowest_empty_orbital": {"eV": 1.37, "percent_on_the_guest": 9}}, "0": {"nearest_atoms_Å": {"B": [1.31, 1.31, 1.65, 2.19]}, "guest_off_its_site_Å": 0.92, "largest_move_of_a_host_atom_Å": 0.68, "the_cell's_moment_μB": 1, "moment_on_the_guest_μB": 0.04, "highest_filled_orbital": {"eV": -0.04, "percent_on_the_guest": 6}, "lowest_empty_orbital": {"eV": 1.49, "percent_on_the_guest": 9}}, "-1": {"nearest_atoms_Å": {"B": [1.25, 1.32, 1.59, 2.14]}, "guest_off_its_site_Å": 0.94, "largest_move_of_a_host_atom_Å": 0.81, "the_cell's_moment_μB": 0, "highest_filled_orbital": {"eV": 0.14, "percent_on_the_guest": 7}, "lowest_empty_orbital": {"eV": 4.04, "percent_on_the_guest": 0}}}}, "DD-RSH-CAM": {"moments_and_shares": "Hirshfeld's and Voronoi's, in our DFT code", "nearest_atoms_of_the_replaced_atom_Å": {"B": [1.43, 1.6, 1.61, 1.61]}, "by_charge": {"+1": {"nearest_atoms_Å": {"B": [1.26, 1.39, 1.89], "C": [2.27]}, "guest_off_its_site_Å": 0.89, "largest_move_of_a_host_atom_Å": 0.58, "the_cell's_moment_μB": 0, "highest_filled_orbital": {"eV": -0.5, "percent_on_the_guest": 0}, "lowest_empty_orbital": {"eV": 1.59, "percent_on_the_guest": 9}}, "0": {"nearest_atoms_Å": {"B": [1.31, 1.32, 1.65, 2.19]}, "guest_off_its_site_Å": 0.92, "largest_move_of_a_host_atom_Å": 0.68, "the_cell's_moment_μB": 1, "moment_on_the_guest_μB": 0.04, "highest_filled_orbital": {"eV": -0.05, "percent_on_the_guest": 6}, "lowest_empty_orbital": {"eV": 1.67, "percent_on_the_guest": 9}}, "-1": {"nearest_atoms_Å": {"B": [1.25, 1.32, 1.59, 2.14]}, "guest_off_its_site_Å": 0.94, "largest_move_of_a_host_atom_Å": 0.8, "the_cell's_moment_μB": 0, "highest_filled_orbital": {"eV": 0.12, "percent_on_the_guest": 7}, "lowest_empty_orbital": {"eV": 4.25, "percent_on_the_guest": 0}}}}}, "structure": {"host": {"relaxed_in": "r²SCAN", "relaxed_by": "our DFT code", "cell": {"a": 8.752, "b": 5.594, "c": 5.045, "beta": 118.81}, "sites": [["B", "2a", 0, 0, 0], ["B", "2a", 0.1853, 0, 0.6569], ["B", "2a", 0.3835, 0, 0.6313], ["B", "2a", 0.694, 0, 0.8085], ["B", "4b", 0.0249, 0.1624, 0.324], ["B", "4b", 0.1327, 0.2567, 0.1186], ["B", "4b", 0.251, 0.2543, 0.5142], ["B", "4b", 0.3567, 0.1609, 0.3041], ["C", "2a", 0.1965, 0, 0.9944], ["C", "2a", 0.5729, 0, 0.9234], ["C", "2a", 0.8176, 0, 0.701]], "starting_structure": "a calculated one from the Alexandria database"}, "defect_in_r²SCAN": {"supercell_vectors_Å": [[-4.862, 0.0, 8.841], [-8.752, -5.594, 0.0], [8.752, -5.594, 0.0]], "the_16_nearest_atoms_from_the_guest_by_charge_Å": {"+1": [["B", 0.07, -0.66, 1.09], ["B", 0.88, 1.04, 0.13], ["B", -1.07, 0.91, -1.17], ["B", -0.88, -1.99, 0.58], ["C", 0.88, -2.02, 0.57], ["B", 0.13, 2.29, 1.01], ["B", -1.88, -0.56, -1.55], ["C", 2.27, 0.88, -0.6], ["B", -0.43, -0.04, -2.49], ["B", -1.44, -1.02, 1.99], ["B", 1.57, -1.96, -0.93], ["B", 1.54, -1.04, 1.94], ["C", -1.76, -1.93, -0.73], ["B", 0.97, -1.04, -2.39], ["B", 2.4, -0.47, -1.48], ["B", 0.07, -0.49, 2.85]], "0": [["B", 0.84, 0.99, 0.12], ["B", 0.24, -0.61, 1.15], ["B", -0.82, 0.91, -1.08], ["B", -0.73, -1.97, 0.63], ["C", 1.02, -2.0, 0.62], ["B", -1.72, -0.54, -1.51], ["B", -0.29, -0.03, -2.46], ["B", 0.26, 2.27, 1.09], ["C", 2.37, 0.88, -0.55], ["C", -1.61, -1.92, -0.68], ["B", -1.28, -1.01, 2.04], ["B", 1.71, -1.95, -0.88], ["B", 1.1, -1.03, -2.36], ["B", 1.68, -1.05, 2.0], ["B", -2.63, 0.88, -0.87], ["B", 2.53, -0.46, -1.44]], "-1": [["B", 0.89, 0.79, 0.37], ["B", -0.6, 0.79, -0.89], ["B", 0.47, -0.62, 1.36], ["B", -1.55, -0.65, -1.34], ["B", -0.53, -2.02, 0.84], ["B", -0.13, -0.14, -2.3], ["C", -1.42, -2.01, -0.48], ["B", 0.42, 2.13, 1.31], ["C", 1.19, -2.08, 0.83], ["B", -2.44, 0.77, -0.69], ["C", 2.52, 0.76, -0.35], ["B", -1.08, -1.09, 2.24], ["B", 1.27, -1.14, -2.17], ["B", -0.12, 1.68, -2.28], ["B", 1.88, -2.05, -0.67], ["B", -1.54, 2.19, -1.32]]}}}, "notes": {"on all the methods": ["Charges from +1 to −1 were calculated, in a supercell of 120 atoms whose images lie 10.1 Å apart. There, at one mean-value k-point, away from Γ, VASP relaxed 91 defect structures with PBEsol, and then, with r²SCAN, the best at each charge that the defect held. A relaxation stops, often at its first step in the second functional, once it is predicted to gain under 4 meV more in the first or 8 meV in the second (16 after its first step), and that gain is counted. One that runs out of steps may have up to 50 meV left. The size correction (after Kumagai and Oba) uses a static permittivity of 7.3 to 8.2 by axis. Of the structures in PBEsol, 20 began from random distortions on the reported site, at charges of +1, 0 and −1. Where PBEsol left other forms near the best there, the lowest few were relaxed in r²SCAN too. That stage found no clearly lower state that is counted. Each of three sites of C had its own search through the charges. The numbers here are for the site C2, on which the defect costs least in r²SCAN, to within 0.05 eV, at a charge of 0.", "The levels on the other sites are only for information, and are from r²SCAN's energies in the first supercell, counted from HSE06's valence-band top. On C3 it costs 0.03 eV more in mid-gap, and has (+1/0) at 0.48 eV; (0/−1) at 1.06 eV. On C1 it costs 1.97 eV more in mid-gap, and has (+2/+1) at 0.11 eV; (+1/0) at 0.78 eV; (0/−1) at 1.57 eV; (−1/−2) at 2.59 eV; (−2/−3) at 3.27 eV.", "Only the nearest neighbours are listed, so longer bonds may be left out.", "An element's sites are numbered in the order in which the structure lists them.", "Every value leaves out spin–orbit coupling, which in r²SCAN hardly changes the host's gap.", "The host was relaxed with its symmetry kept. On a coarser k-mesh that both codes took, VASP's gap with the supercell's PAW files differs from our DFT code's in HSE06 by −0.003 eV (−0.1%), and in DD-RSH-CAM by −0.001 eV (+0.0%).", "DD-RSH-CAM's share of exact exchange comes from the electronic permittivity in r²SCAN, and wasn't made self-consistent. Fitted to the screening in the random-phase approximation on r²SCAN's bands, its inverse range is 1.51 Å⁻¹.", "The search can still miss a lower structure. In 91 settled defects of a random sample, twelve further random starting structures at each charge that they held lowered the least energy at some Fermi level by over 0.1 eV in 11, in r²SCAN's first supercell. The median of those falls was 0.4 eV (17% of the gap), and the largest 1.9 eV. Counting unstable charges too, 27 of 424 states fell by over 0.1 eV. This record's values include no such further random structures.", "To scale any error here, 0.1 eV is 2.6% of this crystal's gap in HSE06. The tests and other runs of ours that the methods' notes cite mostly used earlier builds of the programs."], "on r²SCAN": ["Aligned by the mean electrostatic potential, HSE06's valence-band top lies 0.43 eV below r²SCAN's, and its conduction-band bottom 0.13 eV above r²SCAN's, whose gap is 3.24 eV with the supercell's settings. Unless it is said below, a deep level stays put while those edges move, so its depth changes by that edge's shift.", "With r²SCAN, VASP also relaxed the states that are stable or nearly so in a larger supercell, of 315 atoms whose images lie 13.3 Å apart, and corrected them likewise. That changed their energies by +0.01 eV at +1, 0.00 eV at 0 and −0.03 eV at −1. The results include those changes, while the structures and the relaxation that follows a capture are the first cell's. Any other charge takes the change of the nearest one that was repeated. Counting from the valence-band top, the first cell alone gave (+1/0) at 0.45 eV; (0/−1) at 1.13 eV.", "At a charge of +1, it has 2 B at 1.27 to 1.37 Å, where C had 4 B at 1.43 to 1.61 Å (of which 2 B are now 1.83 to 2.50 Å away), and lies 0.9 Å off the site. At a charge of 0, with one unpaired electron and 61% of the atoms' spin on three B, it has 3 B at 1.30 to 1.63 Å, where C had 4 B at 1.43 to 1.61 Å (of which 1 B is now 2.53 Å away), and lies 0.9 Å off the site. At a charge of −1, it has 3 B at 1.25 to 1.57 Å, where C had 4 B at 1.43 to 1.61 Å (of which 1 B is now 2.53 Å away), and lies 0.9 Å off the site, and one B atom has moved 0.8 Å towards the defect's site.", "Of that relaxation, 0.04 eV is the correction for the cell's size, mostly for the ions' polarisation beyond it. The motion and its forces are only those within the cell. By the forces that set off that motion, the phonons' mean energy is 86 meV, and so the Huang–Rhys factor is 6.3. That makes the band 0.51 eV wide at half its height in the cold, and 0.53 eV at 300 K. The two states' parabolas cross 2.1 eV up, which is the classical barrier to capture without light. Any error in HSE06's gap passes into these energies. Stiff modes rule the phonons' mean energy, so the Huang–Rhys factor is a lower bound. In our tests of an earlier version of this method in GaN, emission peaks were 0.15 to 0.9 eV too low, or 4 to 26% of its gap.", "H₂ is taken as no richer than at 1000 K and 1 bar, and all else is at 0 K.", "HSE06 often makes so wide a gap too narrow, by a few tenths of an eV or, in the widest, by over 2 eV, so levels may lie further from one edge or both than is given, and one just inside the true gap may be missed. The edges' error also passes into the formation energies of charged states, and of those with a shallow or localised carrier.", "The chemical potentials rest on energies at 0 K in r²SCAN, by our DFT code, of the elements, the host and any competing phases, each relaxed within its symmetry and searched for lower magnetic states in small cells. Those phases were picked from lists of known and predicted crystals by earlier calculations and learned potentials' estimates, so one may have been missed. Unmeasured cells that seem to be only the host with a little of the guest weren't counted."], "on HSE06": ["Our DFT code then relaxed the perfect cell and three of the defect's structures in HSE06, on the same lattice. The perfect cell's atoms hardly moved. The valence-band top and the gap of 3.81 eV are HSE06's by our DFT code for the crystal's own cell, whose atoms were relaxed likewise, but on a k-mesh and with its symmetry kept. That widened the gap by 0.01 eV.", "At each structure's end our DFT code searched for a lower electronic state, with the net spin free. The atoms were held in that search, so it can miss a state that is lower only once they have moved. For the states that count it found none more than 0.03 eV lower.", "With r²SCAN, VASP also relaxed the states that are stable or nearly so in a larger supercell, of 315 atoms whose images lie 13.3 Å apart, and corrected them likewise. That changed their energies by +0.01 eV at +1, 0.00 eV at 0 and −0.03 eV at −1. HSE06 wasn't run in that cell, and its energies at those charges are given the same changes. Any other charge takes the change of the nearest one that was repeated.", "Counting from the valence-band top, the study from r²SCAN's energies, in HSE06's gap of 3.80 eV on r²SCAN's structure, has (+1/0) at 0.44 eV; (0/−1) at 1.10 eV.", "At a charge of +1, it has 2 B at 1.26 to 1.39 Å, where C had 4 B at 1.43 to 1.61 Å (of which 2 B are now 1.90 to 2.49 Å away), and lies 0.9 Å off the site. At a charge of 0, with one unpaired electron and 53% of the atoms' spin on three B, it has 3 B at 1.31 to 1.65 Å, where C had 4 B at 1.43 to 1.61 Å (of which 1 B is now 2.52 Å away), and lies 0.9 Å off the site. At a charge of −1, it has 3 B at 1.25 to 1.59 Å, where C had 4 B at 1.43 to 1.61 Å (of which 1 B is now 2.53 Å away), and lies 0.9 Å off the site, and one B atom has moved 0.8 Å towards the defect's site.", "The defect's own relaxation in HSE06 gained 0.04 eV at +1, 0.01 eV at 0 and 0.01 eV at −1.", "Of that relaxation, 0.03 eV is the correction for the cell's size, mostly for the ions' polarisation beyond it. The motion and its forces are only those within the cell. By the forces that set off that motion, the phonons' mean energy is 86 meV, and so the Huang–Rhys factor is 7.1. That makes the band 0.54 eV wide at half its height in the cold, and 0.56 eV at 300 K. The two states' parabolas cross 2.1 eV up, which is the classical barrier to capture without light. Any error in HSE06's gap passes into these energies. Stiff modes rule the phonons' mean energy, so the Huang–Rhys factor is a lower bound. This hybrid's light, as it's calculated here, wasn't checked against measurement.", "HSE06 often makes so wide a gap too narrow, by a few tenths of an eV or, in the widest, by over 2 eV, so levels may lie further from one edge or both than is given, and one just inside the true gap may be missed."], "on DD-RSH-CAM": ["Our DFT code then relaxed the perfect cell and three of the defect's structures in DD-RSH-CAM, on the same lattice. The perfect cell's atoms hardly moved. The valence-band top and the gap of 4.02 eV are DD-RSH-CAM's by our DFT code for the crystal's own cell, whose atoms were relaxed likewise, but on a k-mesh and with its symmetry kept. That narrowed the gap by 0.01 eV. DD-RSH-CAM's share of exact exchange falls from 100% at short range to 15% at long range, which is the inverse of the crystal's electronic permittivity, and is half way between at 0.3 Å.", "At each structure's end our DFT code searched for a lower electronic state, with the net spin free. The atoms were held in that search, so it can miss a state that is lower only once they have moved. For the states that count it found none more than 0.03 eV lower.", "With r²SCAN, VASP also relaxed the states that are stable or nearly so in a larger supercell, of 315 atoms whose images lie 13.3 Å apart, and corrected them likewise. That changed their energies by +0.01 eV at +1, 0.00 eV at 0 and −0.03 eV at −1. DD-RSH-CAM wasn't run in that cell, and its energies at those charges are given the same changes. Any other charge takes the change of the nearest one that was repeated.", "Counting from the valence-band top, the study from r²SCAN's energies, in HSE06's gap of 3.8 eV, has (+1/0) at 0.44 eV; (0/−1) at 1.10 eV.", "At a charge of +1, it has 2 B at 1.26 to 1.39 Å, where C had 4 B at 1.44 to 1.61 Å (of which 2 B are now 1.89 to 2.48 Å away), and lies 0.9 Å off the site. At a charge of 0, with one unpaired electron and 52% of the atoms' spin on three B, it has 3 B at 1.31 to 1.65 Å, where C had 4 B at 1.44 to 1.61 Å (of which 1 B is now 2.53 Å away), and lies 0.9 Å off the site. At a charge of −1, it has 3 B at 1.25 to 1.59 Å, where C had 4 B at 1.44 to 1.61 Å (of which 1 B is now 2.53 Å away), and lies 0.9 Å off the site, and one B atom has moved 0.8 Å towards the defect's site.", "The defect's own relaxation in DD-RSH-CAM gained 0.04 eV at +1, 0.01 eV at 0 and 0.01 eV at −1.", "Of that relaxation, 0.03 eV is the correction for the cell's size, mostly for the ions' polarisation beyond it. The motion and its forces are only those within the cell. By the forces that set off that motion, the phonons' mean energy is 86 meV, and so the Huang–Rhys factor is 6.8. That makes the band 0.53 eV wide at half its height in the cold, and 0.55 eV at 300 K. The two states' parabolas cross 2.4 eV up, which is the classical barrier to capture without light. Any error in DD-RSH-CAM's gap passes into these energies. Stiff modes rule the phonons' mean energy, so the Huang–Rhys factor is a lower bound. This hybrid's light, as it's calculated here, wasn't checked against measurement."]}, "run_times": ["HSE06 single point, with a search for lower states, in our DFT code, 2 runs (120 atoms): 8 to 11 s each on one H200.", "HSE06 relaxation, with a search for lower states, in our DFT code, 4 runs (120 atoms): 13 to 18 s each on one H200.", "HSE06 band edges of the host in our DFT code, 2 runs (15 atoms): 22 to 37 s each on 16 vCPUs (AMD EPYC).", "HSE06 relaxation of the host's own cell in our DFT code (15 atoms): 28 s on 8 vCPUs (AMD EPYC).", "DD-RSH-CAM single point, with a search for lower states, in our DFT code, 2 runs (120 atoms): 14 to 21 s each on one H200.", "DD-RSH-CAM relaxation, with a search for lower states, in our DFT code, 4 runs (120 atoms): 16 to 30 s each on one H200.", "DD-RSH-CAM band edges of the host in our DFT code, 2 runs (15 atoms): 67 to 119 s each on 16 vCPUs (AMD EPYC, Intel Xeon).", "DD-RSH-CAM relaxation of the host's own cell in our DFT code (15 atoms): 44 s on 8 vCPUs (AMD EPYC).", "HSE06 single point of a reference in our DFT code, 2 runs (2 to 4 atoms): 5 to 26 s each on 8 vCPUs (AMD EPYC).", "r²SCAN single point, with a search for lower states, in our DFT code, 4 runs (120 atoms): 50 to 139 s each on 8 vCPUs (Intel Xeon).", "r²SCAN single point of a reference in our DFT code, 2 runs (2 to 4 atoms): 4 s each on 8 vCPUs (AMD EPYC).", "G₀W₀ of the host in our DFT code (15 atoms): 28 s on 16 vCPUs (Intel Xeon).", "G₀W₀ of a doped supercell in our DFT code, 2 runs (120 atoms): 72 to 77 s each on 16 vCPUs (Intel Xeon)."]}